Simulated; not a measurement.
{"formula": "KTb(SeO4)2", "space_group": "P-3", "property": "refractive index and optical absorption", "method": {"name": "r²SCAN by independent particles, moved to HSE06's gap, without excitons, local fields, phonons or spin–orbit coupling", "program": "our DFT code", "known_error": "We have no test with 4f electrons held in the core, and in our tests on 54 other crystals with direct gaps over 1.2 eV, it missed the refractive index measured below the gap by 3% on average."}, "notes": ["The 4f electrons of Tb are held in the core, so every transition from or to them is missing, and the real crystal can absorb light below these onsets.", "The onsets share the error of HSE06's gap. In our tests on 19 crystals other than halides to which it gave over 6 eV, HSE06 missed the measured gap, mostly an edge of absorption, by 0.65 eV on average, and was usually too narrow.", "The remaining notes are on the crystal's structure and ground state.", "Tb is calculated as trivalent, with its 4f electrons held in the core, so their moment and levels are left out. Its PAW file is pslibrary's, regenerated with an added f projector that was set by agreement with VASP.", "Tb's filled 4f level can really lie above the anions' bands, and narrow the gap greatly.", "The gap in r²SCAN is usually too narrow, unless a real 4f level lies inside it."], "structure": {"cell": {"a": 5.484, "c": 7.834}, "sites": [["K", "1a", 0, 0, 0], ["Tb", "1b", 0, 0, 0.5], ["Se", "2d", "1/3", "2/3", 0.2434], ["O", "2d", "1/3", "2/3", 0.0378], ["O", "6g", 0.0973, 0.3555, 0.3189]], "relaxed_in": "r²SCAN", "starting_structure": "a calculated one from the Alexandria database"}, "values": {"refractive_index_at_long_wavelengths": 1.63, "electronic_permittivity": 2.66, "refractive_index_at_589_nm": 1.65, "refractive_index_at_589_nm_by_polarisation": {"across c": 1.64, "along c": 1.67}, "birefringence_at_long_wavelengths": 0.033, "birefringence_at_589_nm": 0.034, "abbe_number": 54, "onset_of_direct_absorption_at_1_per_μm_eV": 6.58, "onset_above_band_gap_eV": 0.53, "onset_of_direct_absorption_at_10_per_μm_eV": 7.08, "direct_absorption_at_589_nm_per_μm": 0, "efficiency_of_an_ideal_solar_cell_0.5_μm_thick_by_direct_absorption_percent": 0.0}, "ground_state": {"method": "r²SCAN", "program": "our DFT code", "energy_above_hull_meV_per_atom": 0, "magnetic_order_without_4f_moments": "none"}, "notes_on_the_results": {"notes": ["Every transition is moved up by 1.28 eV, which makes the least direct gap 6.08 eV, as in HSE06. The band gap in HSE06 is 6.05 eV, and without phonons nothing is absorbed between the two.", "The transition across r²SCAN's least direct gap, at Γ, is weak: its Kane energy 2|p|²/m is 0.08 eV, as a mean over polarisations (0.12 across c and 0.00 along c). That is summed over the 2 transitions within about 0.03 eV of the lowest. The first transition at that point whose mean Kane energy is 1 eV or more lies 1.03 eV higher.", "Direct absorption that is under 1 per μm, but can still matter in a thick piece, begins at the least direct gap of 6.08 eV.", "The polarisations' onsets lie close together: their spread, from where one reaches 1 per μm to where all do, is 0.01 eV.", "Up to 13 eV, the mean ε₂, smoothed by 0.1 eV, has peaks of 3.0 at 8.7 eV, 3.9 at 10.1 eV and 3.0 at 11.8 eV."]}, "run_times": {"this_property": ["Our DFT code, HSE06 single point with band energies (12 atoms, 24 k-points, bands at 1 k-point): 30 s on 16 vCPUs (Intel Xeon).", "Our DFT code, r²SCAN single point with independent-particle optics (12 atoms, 81 k-points, 97 bands, k·p interpolation between the k-points): 39 s on 4 vCPUs (Intel Xeon).", "Our DFT code, r²SCAN single point with independent-particle optics (12 atoms, 81 k-points, 1 k-point for the optics, 31 empty bands): 12 s on 4 vCPUs (Intel Xeon).", "Together these used 11 vCPU-minutes."]}}